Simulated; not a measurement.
{"formula": "GdRhTe", "space_group": "F-43m", "property": "magnetic ground state among collinear orders", "method": {"name": "r²SCAN", "program": "dft", "known_error": "On compounds whose moments are Gd's in our tests, it told rightly whether a magnet has a net moment or is an antiferromagnet in 74 of 88, and gave a net moment to 14 of the 68 antiferromagnets. Its competing phases and elements may have used any of our builds. Put on one zero, their energies agreed within 0.13 meV per atom in nine of ten, but about one magnetic run in fifty ended in another state."}, "notes": ["The moments are spins alone, and a site's is that within a sphere whose radius is about 0.4 of its atom's shortest bond.", "The values with spin–orbit coupling rest on a further run, with no atom moved and the spins started along c. All the others leave it out."], "caution": "Some of these results are doubtful; see the notes after them.", "structure": {"cell": {"a": 6.544}, "sites": [["Gd", "4a", 0, 0, 0], ["Rh", "4c", 0.25, 0.25, 0.25], ["Te", "4b", 0.5, 0.5, 0.5]], "relaxed_in": "r²SCAN", "starting_structure": "a calculated one from the Open Quantum Materials Database"}, "values": {"magnetic_order": "ferromagnetic", "kind_of_order_is_decided_in_this_method": true, "net_moment_μB_per_formula_unit": 7.0, "magnetisation_T": 1.16, "site_moments_μB": {"Gd": 7.05, "Rh": -0.15, "Te": -0.06}, "with_spin_orbit": {"sizes_of_spin_moments_μB": {"Gd": 7.02, "Rh": 0.16}, "net_spin_moment_μB_per_formula_unit": 6.97}, "without_it_on_the_same_k_points": {"sizes_of_spin_moments_μB": {"Gd": 7.05, "Rh": 0.15}, "net_spin_moment_μB_per_formula_unit": 7.0}, "list_of_orders": [{"order": "parallel spins", "energy_meV_per_magnetic_atom": 0}, {"order": "spins opposed in half of the Gd–Gd pairs at 4.63 Å and all at 6.54 Å", "energy_meV_per_magnetic_atom": 2.8}, {"order": "spins opposed in 2/3 of the Gd–Gd pairs at 4.63 Å and none at 6.54 Å", "energy_meV_per_magnetic_atom": 3.1}, {"order": "spins opposed in 2/3 of the Gd–Gd pairs at 4.63 Å and 1/3 at 6.54 Å", "energy_meV_per_magnetic_atom": 3.1}]}, "ground_state": {"method": "r²SCAN", "program": "dft", "energy_above_hull_meV_per_atom": 0}, "notes_on_the_results": {"notes": ["By their coarse meshes of k-points, the list's energies can be several meV off.", "The pairs that Te bridges at over 140° are Gd–Te–Gd at 6.54 Å (180°).", "This is the lowest state found from four collinear starts. The list's distances and energies, per Gd, are from rougher runs with fewer k-points, on the structure relaxed from parallel spins. With the full k-points, and relaxed only where that promised a gain, the best other state lies 2.8 meV per Gd higher.", "In r²SCAN, a gap as narrow as this crystal's is often half the real one, or less."]}}